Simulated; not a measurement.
{"formula": "La5Ag4Zn", "space_group": "P4/mmm", "property": "plasma frequency and Fermi velocity", "method": {"name": "r²SCAN", "program": "The DFT code and BoltzTraP2 26.3.1", "known_error": "In our tests on 28 metals, its plasma frequencies missed the measured ones by 13% in the median and were mostly too high, most of all in the magnets Fe and FeSn, at 1.7 and 2.6 times the measured."}, "notes": ["BoltzTraP2 interpolated the bands from 1296 irreducible k-points. The sums over the Fermi surface are at 300 K, without spin–orbit coupling. The plasma frequency is Drude's, unscreened. All electrons are taken to have one mean free path λ, which isn't calculated. Correlations that make electrons heavier are left out."], "structure": {"cell": {"a": 3.797, "c": 19.07}, "sites": [["La", "1a", 0, 0, 0], ["La", "2g", 0, 0, 0.2016], ["La", "2g", 0, 0, 0.4051], ["Ag", "2h", 0.5, 0.5, 0.1005], ["Ag", "2h", 0.5, 0.5, 0.3026], ["Zn", "1d", 0.5, 0.5, 0.5]], "relaxed_in": "r²SCAN", "starting_structure": "a calculated one from the Alexandria database"}, "values": {"plasma_frequency_eV": 4.07, "rms_fermi_velocity_1e5_m_per_s": 4.93, "resistivity_times_mean_free_path_1e-16_ohm_m2": 15.8, "lowest_plasma_frequency_eV": 3.26, "highest_plasma_frequency_eV": 4.42, "resistivity_times_mean_free_path_along_best_axis_1e-16_ohm_m2": 13.7, "resistivity_times_mean_free_path_along_worst_axis_1e-16_ohm_m2": 22.8}, "ground_state": {"method": "r²SCAN", "program": "dft", "energy_above_hull_meV_per_atom": 5, "magnetic_order": "none"}, "notes_on_the_results": {"notes": ["The plasma frequency is 4.42 eV in the ab plane and 3.26 along c, with a root mean square of 4.07. On their own k-mesh, these sums have 0.72 states per eV and atom at the Fermi level.", "The resistivity times λ is 13.7 × 10⁻¹⁶ Ω m² in the ab plane and 22.8 along c, with a harmonic mean of 15.8."]}, "run_times": {"this_property": ["r²SCAN single point with band energies (10 atoms, 162 k-points, bands at 44 k-points): 23 s on 4 vCPUs (AMD EPYC).", "r²SCAN single point with band energies, 9 runs (10 atoms, 162 k-points): from 12 s (bands at 98 k-points) to 51 s (bands at 320 k-points) on 16 vCPUs, summing to 4.9 min.", "BoltzTraP2, band interpolation and Boltzmann transport, 5 runs (10 atoms, 10 bands): from 4 s (44 irreducible k-points) to 15 s (1,296 irreducible k-points) on 4 vCPUs (AMD EPYC), summing to 34 s.", "Together these used 82 vCPU-minutes."]}}